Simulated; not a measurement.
{"material": "amorphous Sn₅₂Zn₂₈Al₂₀ oxide", "family": "amorphous oxide semiconductors", "design": {"base": "Sn", "second": "Zn", "second_percent": 28, "third": "Al", "third_percent": 20, "fourth": null, "fourth_percent": 0}, "nominal_atomic_percent": {"Al": 7.63, "O": 61.83, "Sn": 19.85, "Zn": 10.69}, "method": "The learned potential PET-MAD-S 1.6 cooled 6 melts of about 101 atoms (starting temperature 3100 to 3600 K) at 68 to 78 K/ps, with its pressure corrected to DFT's, to 45% of their starting temperature, and then to 300 K in a few ps. r²SCAN+rVV10 then relaxed each glass's atoms and volume at 0 K. Springs kept the hot anions from pairing. So fast a quench leaves more disorder than a real glass has, and the composition may really crystallise or unmix. VASP then calculated the cells in r²SCAN+rVV10 at one k-point, without spin. A cell counts as relaxed if no force is over 0.15 eV/Å. A learned potential proposes how the ions follow a strain or a field, and directions in which it slides are pinned. That can leave one cell's modulus a fifth too high. The moduli are Voigt's averages, an upper bound. Neighbours are counted within 1.32 times the cation's usual distance to its three nearest anions, and their means are over the cations. The mean bond length averages each kind of bond's median. The formation energy is from the elements' crystals and molecules, whose runs had their own cutoff and k-meshes, with no correction. The electrons' responses are plain r²SCAN's. ε∞ is from our DFT code, by perturbation theory on a 3×3×3 mesh, with the cells as VASP had relaxed them. The ions' part of κ is VASP's, with Born charges from a finite field at one k-point. The spectrum is VASP's, of independent electrons on a 3×3×3 mesh, with the empty bands raised by HSE06's shift. Tauc's line is fitted where α is 30,000 to 200,000 per cm, and no gap is given where it ends well below the cells' lowest transitions. The index is at 633 nm, from our DFT code's ε∞, with that spectrum's dispersion.", "check_against_measurements": {"summary": "Against measurements on dense films and bulk glasses of oxides and oxynitrides, this method's mean error, and its root-mean-square error in a change, were: density 1% low and 5% (45 cases); Young's modulus 18% low and 21% (29 cases); index 1% high and 3% (34 cases); dielectric constant κ 3% low and 37% (76 cases); Tauc gap 13% low and 23% (31 cases, and 1 with no value). Over amorphous materials of all sorts, they were 1% high and 2% for 50 bond lengths, and 1% high and 13% for 53 coordination numbers. No formation energy or thermal conductivity was compared. Those cases had ε∞ from VASP's finite field at one k-point, so the index and κ with our DFT code's ε∞ haven't been compared with measurements.", "properties": {"density": {"bar": "met", "least_change_taken_as_resolved": "12%"}, "Young's modulus": {"bar": "missed, with an error in a change of 21% (23% among films), against a bar of 11% and 64% for predicting no change", "least_change_taken_as_resolved": "26%"}, "refractive index": {"bar": "missed, with an error in a change of 4.1% among films, against a bar of 3.5% and 19% for predicting no change", "least_change_taken_as_resolved": "7%"}, "dielectric constant κ": {"bar": "missed, with an error in a change of 37% (45% among films), against a bar of 15% and 90% for predicting no change", "least_change_taken_as_resolved": "57%"}, "mean bond length": {"bar": "missed, with an error in a change of 2.7% among films, against a bar of 2% and 22% for predicting no change", "least_change_taken_as_resolved": "4%"}, "mean coordination number": {"bar": "missed, with an error in a change of 13% (15% among films), against a bar of 10% and 69% for predicting no change", "least_change_taken_as_resolved": "17%"}}}, "density_g_per_cm3": {"mean": 5.857, "standard_error": 0.058, "cells": 6}, "youngs_modulus_gpa": {"mean": 131.283, "standard_error": 5.277, "cells": 6}, "refractive_index": {"mean": 2.032, "standard_error": 0.009, "cells": 4}, "static_dielectric_constant": {"mean": 12.995, "standard_error": 0.493, "cells": 4}, "mean_coordination": {"mean": 5.216, "standard_error": 0.02, "cells": 6}, "mean_bond_length_angstrom": {"mean": 2.007, "standard_error": 0.003, "cells": 6}, "formation_energy_ev_per_atom": {"mean": -1.994, "standard_error": 0.009, "cells": 6}, "reuss_lower_bound_on_youngs_modulus_gpa": 118.339, "neighbours": {"Al": {"O": {"number": 4.652, "median_distance_angstrom": 1.811}}, "O": {"Al": {"number": 0.572, "median_distance_angstrom": 1.811}, "Sn": {"number": 1.866, "median_distance_angstrom": 2.063}, "Zn": {"number": 0.783, "median_distance_angstrom": 2.019}}, "Sn": {"O": {"number": 5.817, "median_distance_angstrom": 2.063}}, "Zn": {"O": {"number": 4.508, "median_distance_angstrom": 2.019}}}, "notes_on_the_results": {"remarks": ["HSE06's highest filled and lowest empty levels at Γ, which may be a defect's, lie 2.71, 2.75, 2.37, 2.28 eV apart in the cells. It puts the six levels on each side of the gap 1.19 eV further apart, on average, than r²SCAN does.", "No Tauc gap is given, since the fitted line ends below the cells' lowest transitions.", "The cells' own indices are 2.016, 2.020, 2.054, 2.040, and those cells' mean density is 5.819 g/cm³."]}, "run_times": ["r²SCAN response to a field in our DFT code, 4 runs (100 to 102 atoms): 26 to 33 s each on one H100."]}